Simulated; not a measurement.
{"formula": "Rh2AsO6", "space_group": "Pnnm", "property": "electric field gradients and quadrupole couplings", "method": {"name": "r²SCAN", "program": "dft", "known_error": "In our tests on 74 crystals, none a known magnet or with a U, 83 quadrupole couplings lay typically 10% from the measured ones, but small ones can be far off, and in four salts with nearly degenerate d orbitals Fe's Mössbauer splittings were mostly 1.6 to 3 times too large."}, "notes": ["The gradients are for atoms at rest. Vzz is the tensor's principal value of largest size. A coupling is the size of eQVzz/h, for the isotope's tabulated quadrupole moment Q (Stone, IAEA, INDC(NDS)-0833, 2021). A site's number counts its element's sites in the structure's order.", "The gradients are those of the magnetic state, whose order, uneven filling of the orbitals or slight distortion can give a site a gradient or an asymmetry that the structure's symmetry forbids. Where it makes a site's atoms differ, the largest is given. An NQR line leaves out the hyperfine field of that order, which would split it.", "The remaining notes are on the crystal's structure and ground state.", "Without a U, r²SCAN can turn an insulating oxide or halide with moments into a metal.", "r²SCAN can give a metal moments that are too large, or that the real one lacks, and can choose the wrong order."], "caution": "Some of these results are doubtful; see the notes after them.", "structure": {"cell": {"a": 4.44, "b": 5.031, "c": 8.408}, "sites": [["Rh", "4e", 0, 0, 0.181], ["As", "2c", 0, 0.5, 0], ["O", "4g", 0.2131, 0.1849, 0], ["O", "8h", 0.2322, 0.6629, 0.1557]], "relaxed_in": "r²SCAN", "starting_structure": "a calculated one from the Alexandria database"}, "values": {"sites": {"Rh": {"Vzz_1e21_V_per_m2": -0.72, "asymmetry": 0.07}, "As": {"Vzz_1e21_V_per_m2": -4.1, "asymmetry": 0.97, "Vzz_axis": "at 26° to its shortest bond (to O)", "isotope": "75As", "quadrupole_coupling_size_MHz": 30.9, "highest_NQR_line_MHz": 17.7}, "O1": {"Vzz_1e21_V_per_m2": -7.64, "asymmetry": 0.76, "isotope": "17O", "quadrupole_coupling_size_MHz": 4.73, "highest_NQR_line_MHz": 1.3}, "O2": {"Vzz_1e21_V_per_m2": -12.9, "asymmetry": 0.28, "isotope": "17O", "quadrupole_coupling_size_MHz": 7.99, "highest_NQR_line_MHz": 2.36}}}, "ground_state": {"method": "r²SCAN", "program": "dft", "energy_above_hull_meV_per_atom": 13, "magnetic_order": "ferromagnetic", "kind_of_order_is_decided_in_this_method": false}, "notes_on_the_results": {"notes": ["By Löwdin's projections, As's p orbital along the axis of Vzz holds 0.67 electrons, and the two across it 0.66 each on average. These counts move charge from anions to cations, so they compare only between sites with like neighbours, and to about 0.03 electron. In our tests an imbalance of under 0.2 electron followed the gradient poorly.", "At Rh, O1 and O2, a coarser mesh of k-points may change the gradient by up to a quarter, or by 0.04 × 10²¹ V/m² where it is small.", "Where the asymmetry is near 1, Vzz's sign and axis say little.", "The remaining notes are on the crystal's structure and ground state.", "Another structure of this formula, one from Alexandria in space group P4_2/mnm, lies 13 meV per atom below the crystal.", "The magnetic order is undecided, since the lowest states are too close to rank with confidence."]}, "run_times": {"this_property": ["r²SCAN single point with electric field gradients, 2 runs (18 atoms, spin-polarised): 28 s (448 k-points) and 59 s (980 k-points) on 16 vCPUs (AMD EPYC).", "r²SCAN single point (18 atoms, 480 k-points, spin-polarised): 39 s on 16 vCPUs (AMD EPYC).", "Together these used 34 vCPU-minutes."]}}